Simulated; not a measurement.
{"formula": "K3PaO4", "space_group": "P2/c", "property": "refractive index and optical absorption", "method": {"name": "r²SCAN by independent particles, moved to HSE06's gap, without excitons, local fields, phonons or spin–orbit coupling", "program": "dft", "known_error": "In our tests on 54 crystals with direct gaps over 1.2 eV, it missed the refractive index measured below the gap by 3% on average, while Abbe numbers were about a quarter too high, and absorption near the edge was often only half the measured."}, "notes": ["If p, d or f levels of Pa form a band edge, spin–orbit coupling mixes them, which can brighten a weak or forbidden transition, though not one that parity forbids, and can shrink the spread between polarisations. r²SCAN misplaces the f levels of Pa, so the transitions from or to them are unreliable.", "The onsets share the error of HSE06's gap. In our three tests on gaps that end in an empty f level, HSE06 without spin–orbit coupling lay 0 to 1.1 eV above the measured optical gap.", "Coordinates of k are in the reciprocal axes of the conventional cell.", "The remaining notes are on the crystal's structure and ground state.", "Few compounds of Pa have been made, so a missing competing phase is likelier than usual.", "Where empty 5f levels set the gap, that in r²SCAN can be far narrower than a hybrid functional's, and we haven't tested it against measurement.", "With spin–orbit coupling a gap in r²SCAN is usually too narrow, so it needn't be nearer the real one than the gap without."], "caution": "Some of these results are doubtful; see the notes after them.", "structure": {"cell": {"a": 6.603, "b": 7.484, "c": 6.279, "beta": 109.64}, "sites": [["K", "2e", 0, 0.1226, 0.25], ["K", "2e", 0, 0.6161, 0.25], ["K", "2f", 0.5, 0.3847, 0.25], ["Pa", "2f", 0.5, 0.8784, 0.25], ["O", "4g", 0.2878, 0.3164, 0.5603], ["O", "4g", 0.3189, 0.0895, 0.0026]], "relaxed_in": "r²SCAN", "starting_structure": "a guess, made by putting other elements into another crystal's structure, and relaxing or resizing it with learned potentials"}, "values": {"refractive_index_at_long_wavelengths": 1.74, "electronic_permittivity": 3.02, "refractive_index_at_589_nm": 1.76, "refractive_index_at_589_nm_by_polarisation": {"at 10° from a": 1.73, "along b": 1.78, "at 30° from c": 1.79}, "birefringence_at_long_wavelengths": 0.059, "birefringence_at_589_nm": 0.064, "abbe_number": 42, "onset_of_direct_absorption_at_1_per_μm_eV": 5.59, "onset_above_band_gap_eV": 0.36, "onset_of_direct_absorption_at_10_per_μm_eV": 5.88, "direct_absorption_at_589_nm_per_μm": 0, "efficiency_of_an_ideal_solar_cell_0.5_μm_thick_by_direct_absorption_percent": 0.0}, "ground_state": {"method": "r²SCAN", "program": "dft", "energy_above_hull_meV_per_atom": 0, "magnetic_order": "none"}, "notes_on_the_results": {"notes": ["Every transition is moved up by 1.55 eV, which makes the least direct gap 5.29 eV, as in HSE06. The band gap in HSE06 is 5.23 eV, and without phonons nothing is absorbed between the two.", "The transition across r²SCAN's least direct gap, at the zone-boundary point k = (0.5, 0.5, 0), is forbidden or nearly so: its Kane energy 2|p|²/m is under 0.01 eV. The first transition at that point whose mean Kane energy is 1 eV or more lies 2.19 eV higher.", "Direct absorption that is under 1 per μm, but can still matter in a thick piece, begins at the least direct gap of 5.29 eV.", "Some polarisation reaches 1 per μm at 5.43 eV, and at 5.72 eV all of them do, a spread of 0.29 eV. The first polarisation lies at 40° from c and the last at 6° from a, 64° apart. In between, the strongest absorption falls back to 0.96 per μm, at 5.50 eV.", "Up to 12 eV, the mean ε₂, smoothed by 0.1 eV, has peaks of 2.4 at 6.7 eV, 3.1 at 8.0 eV, 3.3 at 8.8 eV and 3.0 at 9.9 eV.", "Spin–orbit coupling, which is left out, narrows the least direct gap by 0.21 eV, and may move the onsets by as much."]}, "run_times": {"this_property": ["HSE06 single point with band energies (16 atoms, 20 k-points, bands at 7 k-points): 86 s on 16 vCPUs (Intel Xeon).", "r²SCAN single point with independent-particle optics (16 atoms, 60 k-points, 30-point k-mesh for the optics, 146 bands, k·p interpolation between the k-points): 1.7 min on 4 vCPUs (Intel Xeon).", "r²SCAN single point with independent-particle optics (16 atoms, 60 k-points, 1 k-point for the optics, 56 empty bands): 39 s on 4 vCPUs (Intel Xeon).", "Together these used 32 vCPU-minutes."]}}